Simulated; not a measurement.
{"series": "Exchange of hydroxide, oxide or water for C₂H₅NO₂, to give Mo(VI) with 1 × glycinate, at a net charge of q", "what_changes": "the net charge q, by protons", "about": "These values are gathered from the members' own records, and the series may have further members that aren't given here. A pair of members is compared in the methods that have both. The methods disagree on it if two put it in opposite orders, each by more than any stated margin, and it's otherwise too close to tell if one is within that margin. Signs are counted likewise. A percentage is null where the mean size is within the margin. Agreement between methods doesn't show that they're right.", "quantities": [{"quantity": "log₁₀ K of exchange, with 12 outer waters", "methods_and_checks": ["Single points in def2-TZVPD and SMD water, with any CCSD(T) in a local approximation (DLPNO) and near its basis limit, on B3LYP-D4's structures and vibrations of the lowest forms that a learned potential proposed, at 25 °C. Any CCSD(T) has ωB97M-V's outer waters. All methods share their arrangements, which scatter by about 6 kJ/mol a solute, so small differences between members may be chance. We found too few measured constants of this sort to check it. As a rough guide, this is the check of our binding constants. Against 553 binding constants that were measured, or follow from measured constants, ωB97M-V's values with 12 outer waters were 2.5 powers of ten off on average (50% of their mean size), with a mean error of +1.8.", "The local approximation can err more for a metal's oxo ions than for other species. On seven such reactions it was within 0.04 eV of canonical CCSD(T) for four, and off by 1.0, 2.2 and 2.3 powers of ten for the rest, the last being for HMnO₄'s pKa with no outer waters, which it puts at −2.0 against the canonical −4.3 (about 50% off)."], "members": [{"member": "q = 0", "note": "[MoO₂(OH)₂(H₂O)] + C₂H₅NO₂ ⇌ [MoO₂(C₂H₄NO₂)(OH)(H₂O)] + H₂O.", "ωB97M-V": 2.2, "PBE0-D3(BJ)": -0.3, "r²SCAN-D4": -0.4}, {"member": "q = −1", "note": "[MoO₃(OH)]⁻ + C₂H₅NO₂ ⇌ [MoO₃(C₂H₄NO₂)(H₂O)]⁻.", "ωB97M-V": 1.1, "PBE0-D3(BJ)": -2.6, "r²SCAN-D4": -0.8}, {"member": "q = −2", "note": "[MoO₄]²⁻ + C₂H₅NO₂ ⇌ [MoO₃(C₂H₄NO₂)(OH)]²⁻.", "ωB97M-V": -6.7, "PBE0-D3(BJ)": -8.7, "r²SCAN-D4": -8.8, "CCSD(T)": -6.6}]}, {"quantity": "log₁₀ K of exchange, with no outer waters", "methods_and_checks": ["Single points in def2-TZVPD and SMD water, with any CCSD(T) in a local approximation (DLPNO) and near its basis limit, on B3LYP-D4's structures and vibrations of the lowest forms that a learned potential proposed, at 25 °C. Each species' form was chosen by ωB97M-V, allowing for outer waters, and so needn't be its lowest without them, or in another method. We found too few measured constants of this sort to check it. As a rough guide, this is the check of our binding constants. Against 553 binding constants that were measured, or follow from measured constants, ωB97M-V's values with no outer waters were 9.3 powers of ten off on average (185% of their mean size), with a mean error of +9.3.", "The local approximation can err more for a metal's oxo ions than for other species. On seven such reactions it was within 0.04 eV of canonical CCSD(T) for four, and off by 1.0, 2.2 and 2.3 powers of ten for the rest, the last being for HMnO₄'s pKa with no outer waters, which it puts at −2.0 against the canonical −4.3 (about 50% off)."], "members": [{"member": "q = 0", "note": "[MoO₂(OH)₂(H₂O)] + C₂H₅NO₂ ⇌ [MoO₂(C₂H₄NO₂)(OH)(H₂O)] + H₂O.", "ωB97M-V": 3.3, "PBE0-D3(BJ)": 2.9, "r²SCAN-D4": 2.4, "LC-ωPBE-D3(BJ)": 3.9}, {"member": "q = −1", "note": "[MoO₃(OH)]⁻ + C₂H₅NO₂ ⇌ [MoO₃(C₂H₄NO₂)(H₂O)]⁻.", "ωB97M-V": -1.5, "PBE0-D3(BJ)": -2.6, "r²SCAN-D4": -1.6, "LC-ωPBE-D3(BJ)": -1.8, "CCSD(T)": 0.0}, {"member": "q = −2", "note": "[MoO₄]²⁻ + C₂H₅NO₂ ⇌ [MoO₃(C₂H₄NO₂)(OH)]²⁻.", "ωB97M-V": -3.4, "PBE0-D3(BJ)": -3.8, "r²SCAN-D4": -3.4, "LC-ωPBE-D3(BJ)": -3.8, "CCSD(T)": -3.4}]}, {"quantity": "the product's shortest bond from the centre to that ligand, in Å", "methods_and_checks": ["B3LYP-D4 in C-PCM water, with no outer waters. Each species' form was chosen by ωB97M-V, allowing for outer waters, and so needn't be its lowest without them, or in another method."], "members": [{"member": "q = 0", "note": "In [MoO₂(C₂H₄NO₂)(OH)(H₂O)].", "B3LYP-D4": 2.042}, {"member": "q = −1", "note": "In [MoO₃(C₂H₄NO₂)(H₂O)]⁻.", "B3LYP-D4": 2.169}, {"member": "q = −2", "note": "In [MoO₃(C₂H₄NO₂)(OH)]²⁻.", "B3LYP-D4": 2.578}]}]}